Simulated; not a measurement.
{"formula": "HfTi3Bi2", "space_group": "C2/m", "property": "altermagnetism and spin splitting", "method": {"name": "r²SCAN", "program": "dft", "known_error": "Its classing of a given order agreed with a second analysis for all 137 antiferromagnets in our tests, so it is as sure as the calculated order and structure."}, "notes": ["The values leave out spin–orbit coupling.", "The remaining notes are on the crystal's structure and ground state.", "r²SCAN can give a metal moments that are too large, or that the real one lacks, and can choose the wrong order."], "caution": "The crystal's structure or ground state is in some doubt; see the notes after the results.", "structure": {"cell": {"a": 17.196, "b": 3.788, "c": 10.176, "beta": 122.48}, "sites": [["Hf", "4i", 0.1096, 0, 0.059], ["Ti", "4i", 0.0428, 0, 0.6769], ["Ti", "4i", 0.3244, 0, 0.0973], ["Ti", "4i", 0.4075, 0, 0.4663], ["Bi", "4i", 0.2329, 0, 0.7475], ["Bi", "4i", 0.4691, 0, 0.8007]], "relaxed_in": "r²SCAN", "starting_structure": "a calculated one from the Alexandria database"}, "values": {"is_altermagnet": false, "largest_spin_moment_within_a_sphere_μB": 1.01}, "ground_state": {"method": "r²SCAN", "program": "dft", "energy_above_hull_meV_per_atom": 103, "magnetic_order": "antiferromagnetic"}, "notes_on_the_results": {"notes": ["In the calculated order, spins are opposed in all of the Ti3–Ti3 pairs at 2.87 Å and in half of the Ti2–Ti2 pairs at 2.94 Å. An element's sites are numbered as they come in the structure. The real crystal's pattern can be another.", "It isn't an altermagnet, since a translation takes one spin's atoms to the other's, which makes the two spins' bands the same at every k-point. None of the orders that were searched is one.", "The remaining notes are on the crystal's structure and ground state.", "In its magnetic order, a distortion strains the crystal by up to 0.3% and shifts atoms by up to 0.06 Å, which is averaged out in the structure that is given."]}}